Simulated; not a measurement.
{"formula": "Bi4Co6O19", "space_group": "R3", "property": "electric field gradients and quadrupole couplings", "method": {"name": "r²SCAN+U (U = 2.3 eV on Co)", "program": "dft", "known_error": "In our tests on 74 crystals, none a known magnet or with a U, 83 quadrupole couplings lay typically 10% from the measured ones, but small ones can be far off, and in four salts with nearly degenerate d orbitals Fe's Mössbauer splittings were mostly 1.6 to 3 times too large."}, "notes": ["The gradients are for atoms at rest. Vzz is the tensor's principal value of largest size. A coupling is the size of eQVzz/h, for the isotope's tabulated quadrupole moment Q (Stone, IAEA, INDC(NDS)-0833, 2021, and for Bi arXiv:2503.19488). A site's number counts its element's sites in the structure's order. The gradients are calculated with harder PAW data than usual, which can change the gradients at elements other than Bi by about a tenth.", "Spin–orbit coupling is left out, which can move the gradients at and beside Bi. In our tests it moved some heavy elements' by next to nothing, and Bi's in Bi₂Se₃ by over half.", "The gradients are those of the magnetic state, whose order, uneven filling of the orbitals or slight distortion can give a site a gradient or an asymmetry that the structure's symmetry forbids. Where it makes a site's atoms differ, the largest is given. An NQR line leaves out the hyperfine field of that order, which would split it.", "The remaining notes are on the crystal's structure and ground state.", "r²SCAN+U can choose the wrong magnetic order, or give one to a crystal that really has none.", "With a U, an order of the d orbitals can distort a crystal far more than it really does."], "caution": "Some of these results are doubtful; see the notes after them.", "values": {"sites": {"Bi1": {"Vzz_1e21_V_per_m2": -3.23, "asymmetry": 0.0, "Vzz_axis": "along c (towards a neighbouring O)", "isotope": "209Bi", "quadrupole_coupling_size_MHz": 33.0, "highest_NQR_line_MHz": 5.5}, "Bi2": {"Vzz_1e21_V_per_m2": 8.43, "asymmetry": 0.34, "Vzz_axis": "towards a neighbouring O", "isotope": "209Bi", "quadrupole_coupling_size_MHz": 86.0, "highest_NQR_line_MHz": 14.2}, "Co1": {"Vzz_1e21_V_per_m2": -14.5, "asymmetry": 0.04, "isotope": "59Co", "quadrupole_coupling_size_MHz": 148, "highest_NQR_line_MHz": 31.6}, "Co2": {"Vzz_1e21_V_per_m2": -13.7, "asymmetry": 0.17, "isotope": "59Co", "quadrupole_coupling_size_MHz": 139, "highest_NQR_line_MHz": 29.8}, "O1": {"Vzz_1e21_V_per_m2": -0.02}, "O2": {"Vzz_1e21_V_per_m2": 6.24, "asymmetry": 0.74, "isotope": "17O", "quadrupole_coupling_size_MHz": 3.86, "highest_NQR_line_MHz": 1.07}, "O3": {"Vzz_1e21_V_per_m2": 5.76, "asymmetry": 0.73, "isotope": "17O", "quadrupole_coupling_size_MHz": 3.57, "highest_NQR_line_MHz": 0.986}, "O4": {"Vzz_1e21_V_per_m2": 6.81, "asymmetry": 0.88, "isotope": "17O", "quadrupole_coupling_size_MHz": 4.22, "highest_NQR_line_MHz": 1.14}, "O5": {"Vzz_1e21_V_per_m2": -7.82, "asymmetry": 0.41, "isotope": "17O", "quadrupole_coupling_size_MHz": 4.84, "highest_NQR_line_MHz": 1.41}, "O6": {"Vzz_1e21_V_per_m2": 6.82, "asymmetry": 0.86, "isotope": "17O", "quadrupole_coupling_size_MHz": 4.22, "highest_NQR_line_MHz": 1.14}, "O7": {"Vzz_1e21_V_per_m2": -7.62, "asymmetry": 0.31, "isotope": "17O", "quadrupole_coupling_size_MHz": 4.72, "highest_NQR_line_MHz": 1.39}}}, "structure": {"cell": {"a": 12.048, "c": 7.47}, "sites": [["Bi", "3a", 0, 0, 0], ["Bi", "9b", 0.1082, 0.5555, 0.2384], ["Co", "9b", 0.0532, 0.604, 0.796], ["Co", "9b", 0.113, 0.3833, 0.9151], ["O", "3a", 0, 0, 0.6834], ["O", "9b", 0.0295, 0.355, 0.4009], ["O", "9b", 0.043, 0.7019, 0.3501], ["O", "9b", 0.0702, 0.186, 0.2564], ["O", "9b", 0.0984, 0.5473, 0.5883], ["O", "9b", 0.1984, 0.7582, 0.7445], ["O", "9b", 0.213, 0.7825, 0.119]], "relaxed_in": "r²SCAN+U (U = 2.3 eV on Co)", "starting_structure": "a calculated one from the Alexandria database"}, "ground_state": {"method": "r²SCAN+U", "program": "dft", "energy_above_hull_meV_per_atom": 135, "magnetic_order": "ferromagnetic", "kind_of_order_is_decided_in_this_method": false}, "notes_on_the_results": {"notes": ["By Löwdin's projections, Bi1's p orbital along the axis of Vzz holds 0.50 electrons, and the two across it 0.50 each on average; Bi2's p orbital along the axis of Vzz holds 0.50 electrons, and the two across it 0.51 each on average. These counts move charge from anions to cations, so they compare only between sites with like neighbours, and to about 0.03 electron. In our tests an imbalance of under 0.2 electron followed the gradient poorly.", "At Co1, Co2, O1, O2, O3, O4, O5, O6 and O7, a coarser mesh of k-points may change the gradient by up to a quarter, or by 0.04 × 10²¹ V/m² where it is small.", "At O1 the asymmetry comes out as 0.00, and 17O's coupling and highest NQR line as 0.015 and 0.005 MHz. Only Vzz is given as a value, and it shows only that the gradient is near zero, since in a metal so small a one may be mostly the k-mesh's noise.", "Where the asymmetry is near 1, Vzz's sign and axis say little.", "The remaining notes are on the crystal's structure and ground state.", "The crystal's relaxation began in space group I23 with 29 atoms in the primitive cell, and didn't keep that symmetry.", "The magnetic order is undecided, since the lowest states are too close to rank with confidence.", "The electrons with a U may settle in several states, and this is the lowest that a search found in this cell.", "The ground state's Fermi level lies about 0.3 eV below a gap of about 0.7 eV, with 2 holes between them for every 29 atoms.", "The crystal comes out as a metal with its U, which suits insulators: a U favours moments, and an order of charges or orbitals that would open a gap can be missed."]}, "run_times": {"this_property": ["r²SCAN+U single point with electric field gradients, 2 runs (29 atoms, spin-polarised, 800 eV cutoff): 5.0 min (200 k-points) and 8.6 min (7×7×7 k-mesh) on 16 vCPUs (AMD EPYC).", "r²SCAN+U single point (29 atoms, 256 k-points, spin-polarised): 3.0 min on 16 vCPUs (Intel Xeon).", "Together these used 4.4 vCPU-hours."]}}